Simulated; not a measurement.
{"formula": "YNbRh2Bi2", "space_group": "Pmn2_1", "property": "Bader charges", "method": {"name": "r²SCAN, with Bader's analysis of the density", "program": "our DFT code", "known_error": "In our tests on over 100 crystals, our DFT code's and VASP's mean charges of an element differed by 0.01 e in the median, and by about 0.3 e at most, in perchlorates, where our DFT code's match a calculation with all the electrons."}, "notes": ["Sites are numbered by element in the order of the structure's list, and are given only where an element's atoms differ by 0.05 e or more.", "A Bader charge is not an oxidation state: in a salt it's usually smaller, and in an alloy it also counts how the atoms share the space.", "Our own script averages the atoms' charges, and gives any maximum of the density on a bond between two like atoms of a non-metal or metalloid to those atoms.", "The values leave out spin–orbit coupling."], "caution": "The crystal's structure or ground state is in some doubt; see the notes after the results.", "structure": {"cell": {"a": 4.57, "b": 9.1, "c": 6.447}, "sites": [["Y", "2a", 0, 0.1251, 0], ["Nb", "2a", 0, 0.6208, 0.0246], ["Rh", "2a", 0, 0.3917, 0.2824], ["Rh", "2a", 0, 0.8485, 0.237], ["Bi", "2a", 0, 0.1264, 0.4957], ["Bi", "2a", 0, 0.6258, 0.535]], "relaxed_in": "r²SCAN", "starting_structure": "a calculated one from the Open Quantum Materials Database"}, "values": {"mean_charges_e": {"Y": 1.65, "Nb": 1.3, "Rh": -1.17, "Bi": -0.31}, "charges_of_unlike_sites_e": {"Rh1": -1.12, "Rh2": -1.22, "Bi1": -0.43, "Bi2": -0.19}, "mean_basin_volumes_Å3": {"Y": 15.8, "Nb": 16.5, "Rh": 22.4, "Bi": 28.5}}, "ground_state": {"method": "r²SCAN", "program": "our DFT code", "energy_above_hull_meV_per_atom": 0, "magnetic_order": "none"}, "notes_on_the_results": {"notes": ["The remaining notes are on the crystal's structure and ground state.", "Spin–orbit coupling narrows the gap in r²SCAN little, if at all. In our tests on such compounds of Pb, Bi or Po, that gap was typically 20 to 30% narrower than HSE06's, which may itself be too wide."]}, "run_times": {"this_property": ["Our DFT code, r²SCAN single point with Bader charges (12 atoms, 140 k-points): 49 s on 4 vCPUs (AMD EPYC)."]}}